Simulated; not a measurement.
{"subject": "Diffusion of one Hf adatom on Si(111), with one Cl on each top Si atom", "series": ["Adatoms on Si(111), with one Cl on each top Si atom, in which the adatom changes"], "substrate": "The cell has Cl₉H₉Si₅₄ and one adatom, in 11.53 × 11.53 Å at 120°, and is 26.1 Å high. The slab was cut from the bulk crystal, with 3 bilayers and an H-capped back. The lowest bilayer and its H are held. Its lattice constants are r²SCAN+rVV10's. The clean slab was relaxed in each semilocal method, also from one random shake, which found nothing lower by over 0.02 eV.", "method": {"r²SCAN+rVV10": "Plane-wave PAW in the DFT code, with a cutoff of 510 eV (the middle of a smooth one), 2 × 2 k-points centred on Γ, Gaussian smearing of 0.01 eV extrapolated to zero, and a dipole correction. Spin is collinear, with a free moment. Each site and saddle is converged to 0.03 eV/Å on DFT's own forces, and each saddle's DFT curvature along its path is negative or nearly zero, unless a doubt says otherwise. Forces had an SCF tolerance of 1e-6 eV an atom, which is looser than the default. Each energy had the default, and the program's search for lower electronic states.", "rev-vdW-DF2": "Converged in the same way in the same cell, with a cutoff of 510 eV. Its points began at r²SCAN+rVV10's, and it had no search of its own for other sites or paths.", "PBEsol": "Converged in the same way in the same cell, with a cutoff of 510 eV. Its points began at r²SCAN+rVV10's, and it had no search of its own for other sites or paths.", "HSE06+D3(BJ)": "Single points on r²SCAN+rVV10's structures, at 510 eV, with the search for lower electronic states. D3 has its published weights, under which its coefficients can jump along a path, so the barriers are HSE06's without it. Only each route's highest saddle was repeated.", "search": "The learned potential PET-MAD-S v1.6.0, corrected to this case's 3 r²SCAN+rVV10 points, proposed the structures. From 8 unlike places it found 0 sites and traced 0 paths between sites. Exchange with the surface's atoms isn't covered. Every energy here is DFT's, but which sites a saddle joins, and the stability of each point in other directions, rest on that corrected potential. Two uncorrected potentials also relaxed starts on and between the surface's caps, and gave no new low site. Routes that stop at a minimum beneath the surface weren't sought.", "left_out": "The energies have no zero-point or thermal part, and no spin–orbit coupling. The cell is neutral, and the surface has no defects but those named."}, "known_errors": ["Against 87 measured barriers on flat faces, mostly of metals, r²SCAN+rVV10's median error is 26% (0.08 eV), more often too high than too low, which misses our mark of 20%. Between cases that share an adatom or a substrate and differ by over 0.1 eV, it has the right order in 169 of 186 pairs, with a mean error of 47% of the mean difference. The measurements have errors too, and those of different laboratories sometimes differ severalfold. Only 9 of them aren't on metals (Ge(001), Si(001), TiO2(110), graphene), and there the median error is 31% (0.09 eV), or 26% in PBEsol.", "Against 26 measured adsorption energies of metal atoms, nearly all on metals, r²SCAN+rVV10's median error is 26% (0.53 eV; always guessing the measured median gives 15%), and it binds too strongly in 21. That misses our mark of 10%.", "A harder search from other starts, begun on another potential, was made for 19 random cases of this sort (4 slower ones, on the less symmetric faces above all, had not ended, and may do worse). It changed 1 of 18 barriers by over 0.03 eV (+0.12 eV), and 3 more had a value in only one of the searches. Rearranged structures are only met by chance, and it met one over 0.1 eV below the usual search's lowest in 4 of those cases. In one its lowest site was 0.1 eV (3%) lower.", "Thicker or wider slabs of this sort weren't tried with an adatom."], "meanings": "An adsorption energy is from the clean slab and the free atom, and is negative where the atom binds. A barrier for hopping is the highest saddle on the lowest route that was found from the adatom's lowest site to a copy of it, less that site's energy. A structure counts as rearranged, and not as a site, if an atom of the slab has left its place, or if the adatom lies over 2 Å below where it would touch the slab from above (by covalent radii). The capping Cl isn't counted in that height, so a site may lie between the caps or under them. At a site no such Cl has come off the slab.", "energies_eV": {"adsorption energy in the rearranged structure": {"r²SCAN+rVV10": -7.071, "rev-vdW-DF2": -6.879, "PBEsol": -7.399, "HSE06+D3(BJ)": -6.883}}, "not_found": ["r²SCAN+rVV10 has no barrier for hopping in the easiest direction, as the starts that were followed sank or reacted on the learned potential. That is no proof that DFT has no site on the surface."], "agreement_between_methods": ["They agree on the sign of each energy that more than one of them gives."], "sites_and_saddles_in_r²SCAN+rVV10": {"rearranged structure": {"nearest_neighbours_A": "2 Cl at 2.32, 1 Cl at 2.64, 1 Cl at 2.65, 2 Si at 2.87", "height_over_the_clean_slab's_outermost_atom_A": 0.29, "most_displaced_atom_of_the_slab": "Cl, by 1.77 Å, with its neighbours 1 Hf at 2.32 Å", "adatom's_Hirshfeld_moment_muB": 0.0, "highest_filled_and_lowest_empty_level_at_the_sampled_k_points_from_the_vacuum_eV": {"r²SCAN+rVV10": [-5.83, -4.7], "HSE06+D3(BJ)": [-6.15, -4.57]}, "atoms_around_the_adatom_A": "Hf 0.00 0.00 0.00; Cl 0.90 -1.55 1.47; Cl -0.90 1.56 1.47; Cl -2.26 -1.31 -0.34; Cl 2.28 1.32 -0.30; Si 0.90 -1.57 -2.22; Si -0.91 1.57 -2.22; Si -0.85 -0.49 -3.35; Si -2.74 -1.58 -2.52; Si 2.80 1.61 -2.46"}}, "clean_surface": {"band_edges_on_a_Γ_centred_3x3_mesh_from_the_vacuum_eV": {"r²SCAN+rVV10": [-5.93, -4.74], "HSE06+D3(BJ)": [-6.26, -4.64]}, "the_same_at_the_k_points_of_the_adatom's_runs,_which_can_miss_the_edges": {"r²SCAN+rVV10": [-5.93, -4.74], "HSE06+D3(BJ)": [-6.26, -4.64]}}, "free_atom": {"moment_muB": {"r²SCAN+rVV10": 2.0, "rev-vdW-DF2": 2.0, "PBEsol": 2.0, "HSE06+D3(BJ)": 2.0}}, "run_times": ["r²SCAN+rVV10 relaxation of a clean slab (72 atoms): 63 s on 16 vCPUs (AMD EPYC).", "search for sites and paths on the learned potential PET-MAD-S v1.6.0 (73 atoms): 143 s on 8 vCPUs (AMD EPYC).", "r²SCAN+rVV10 single points that steer the search in the DFT code (73 atoms): 11 s on one H100.", "search for sites and paths on the learned potential PET-MAD-S v1.6.0, corrected to the DFT points so far, 2 runs (73 atoms): 76 to 78 s each on 8 vCPUs (AMD EPYC, Intel Xeon).", "r²SCAN+rVV10 points that settle a minimum, and its search for lower states, in the DFT code (73 atoms): 45 s on one H100.", "search for sites between the caps, on the learned potential PET-MAD-S v1.6.0 (73 atoms): 69 s on 16 vCPUs (Intel Xeon).", "search for sites between the caps, on the learned potential PET-OMat-S v1.0.0 (73 atoms): 46 s on 16 vCPUs (Intel Xeon).", "r²SCAN+rVV10 single point of a clean slab, with the search for lower states, in the DFT code (72 atoms): 93 s on 16 vCPUs (AMD EPYC).", "r²SCAN+rVV10 states of a free atom in the DFT code (1 atoms): 101 s on 8 vCPUs (AMD EPYC).", "r²SCAN+rVV10 single point of a clean slab, for its band edges, in the DFT code (72 atoms): 9 s on one H200.", "rev-vdW-DF2 relaxation of a clean slab, 2 runs (72 atoms): 29 to 135 s each on 16 vCPUs (AMD EPYC).", "rev-vdW-DF2 single point of a clean slab, with the search for lower states, in the DFT code (72 atoms): 70 s on 16 vCPUs (AMD EPYC).", "rev-vdW-DF2 states of a free atom in the DFT code (1 atoms): 42 s on 8 vCPUs (AMD EPYC).", "rev-vdW-DF2 points that settle a minimum, and its search for lower states, in the DFT code (73 atoms): 49 s on one H100.", "PBEsol relaxation of a clean slab, 2 runs (72 atoms): 15 to 85 s each on 16 vCPUs (AMD EPYC).", "PBEsol single point of a clean slab, with the search for lower states, in the DFT code (72 atoms): 77 s on 16 vCPUs (AMD EPYC).", "PBEsol states of a free atom in the DFT code (1 atoms): 37 s on 8 vCPUs (AMD EPYC).", "PBEsol points that settle a minimum, and its search for lower states, in the DFT code (73 atoms): 36 s on one H100.", "HSE06+D3(BJ) single point of a clean slab, with the search for lower states, in the DFT code (72 atoms): 25 s on one H200.", "HSE06+D3(BJ) states of a free atom in the DFT code (1 atoms): 104 s on 8 vCPUs (AMD EPYC).", "HSE06+D3(BJ) single point of a clean slab, for its band edges, in the DFT code (72 atoms): 11 s on one H200.", "HSE06+D3(BJ) single points, with the search for lower states, in the DFT code (73 atoms): 26 s on one H100."]}